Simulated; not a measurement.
{"formula": "Ba8In8O19", "space_group": "Cm", "property": "piezoelectric response", "method": {"name": "r²SCAN, from the Berry phases and stresses of strained cells, the Born charges and the vibrations at Γ, at 0 K", "program": "dft", "known_error": "In our tests of r²SCAN on three crystals like wurtzite, d₃₃ was 2 to 20% from the measured one, and a soft crystal's coefficients, or those whose electrons' and atoms' parts largely cancel, can be much further off."}, "notes": ["The coefficients are the independent ones of one domain, in Voigt's notation, with x along a and y in the plane of a and b. e is for a held strain, and d for a free crystal. Both change sign in the inverted crystal.", "The remaining notes are on the crystal's structure and ground state.", "The gap of an oxide of Zn, Cd, In or tetravalent Sn in r²SCAN is often half the real one."], "values": {"largest_longitudinal_e_C_per_m2": 0.44, "largest_longitudinal_d_pC_per_N": 5.0, "largest_shear_d_pC_per_N": 9.6, "size_of_hydrostatic_d_pC_per_N": 2.4, "largest_longitudinal_g_mV_m_per_N": 36.5, "largest_thickness_coupling_k2_percent": 1.0, "largest_shear_thickness_coupling_k2_percent": 2.1, "largest_clamped_film_e31f_C_per_m2": 0.65, "largest_harvesting_figure_GPa": 2.4, "e_C_per_m2": {"e11": -0.05, "e12": -0.36, "e13": 0.02, "e15": 0.13, "e24": -0.25, "e26": -0.21, "e31": 0.09, "e32": -0.44, "e33": -0.14, "e35": 0.18}, "d_pC_per_N": {"d11": 1.1, "d12": -4.0, "d13": 1.4, "d15": 1.8, "d24": -6.2, "d26": -4.8, "d31": 3.2, "d32": -5.0, "d33": 0.0, "d35": 2.5}, "elastic_constants_GPa": {"C11": 147, "C12": 78.0, "C13": 68.5, "C22": 132, "C23": 70.7, "C33": 156, "C44": 42.3, "C55": 51.7, "C66": 46.1, "C15": 3.3, "C25": -8.0, "C35": 2.5, "C46": -1.8}}, "structure": {"cell": {"a": 8.632, "b": 16.593, "c": 8.498, "beta": 91.66}, "sites": [["Ba", "4b", 0, 0.1372, 0], ["Ba", "4b", -0.0008, 0.36, 0.5024], ["Ba", "4b", 0.0183, 0.3614, 0.9884], ["Ba", "4b", 0.0235, 0.1454, 0.4871], ["In", "2a", 0.2398, 0, 0.7801], ["In", "2a", 0.3007, 0, 0.2261], ["In", "2a", 0.7503, 0, 0.3308], ["In", "2a", 0.8013, 0, 0.6852], ["In", "4b", 0.2585, 0.2526, 0.2419], ["In", "4b", 0.2576, 0.2527, 0.7441], ["O", "2a", 0.0053, 0, 0.8278], ["O", "2a", 0.365, 0, 0.9926], ["O", "2a", 0.5077, 0, 0.3554], ["O", "4b", 0.0074, 0.2412, 0.7469], ["O", "4b", 0.008, 0.2595, 0.2471], ["O", "4b", 0.2162, 0.1133, 0.2605], ["O", "4b", 0.2198, 0.3883, 0.7602], ["O", "4b", 0.2604, 0.2583, 0.4926], ["O", "4b", 0.2619, 0.243, 0.9933], ["O", "4b", 0.275, 0.1144, 0.702], ["O", "4b", 0.2832, 0.39, 0.2181]], "relaxed_in": "r²SCAN", "starting_structure": "a calculated one from the Materials Project"}, "ground_state": {"method": "r²SCAN", "program": "dft", "energy_above_hull_meV_per_atom": 15, "magnetic_order": "none"}, "notes_on_the_results": {"notes": ["The longitudinal e is largest in size along (x, y, z) = (0.29, 0.84, 0.46), at −0.44 C/m². Of that, +0.11 comes from the electrons with the atoms held, and −0.55 from the atoms' shifts.", "A plate's most nearly longitudinal thickness vibration has a coupling k² of up to 1.0%, with the plate's normal along (x, y, z) = (0.26, 0.87, 0.42). Along it, the static permittivity with the cell held is 15.0, and the stiffness against stretching is 140 GPa. A shear thickness vibration's k² is up to 2.1%, with the normal along (x, y, z) = (0.52, 0.54, 0.67). Its motion is along (x, y, z) = (−0.47, 0.86, −0.22), with an e of 0.38 C/m² in size and a stiffness at zero field of 41.4 GPa. The static permittivity along that normal is 17.9.", "In a film that its substrate holds in the plane, the transverse coefficient e₃₁,f, which is the charge on its faces for a stretch in the plane, is up to 0.65 C/m² in size, with the film's normal along (x, y, z) = (0.69, 0.00, 0.72). With that normal, e₃₁,f is −0.65 C/m² for a stretch along (x, y, z) = (0.00, 1.00, 0.00), against −0.31 for one across that. Of the −0.65, +0.21 comes from the electrons with the atoms held, and −0.86 from the atoms' shifts. The harvesting figure e₃₁,f²/ε is up to 2.4 GPa, with the normal along (x, y, z) = (0.70, 0.00, 0.71), where the film's relative permittivity is 19.7.", "In size, the largest longitudinal d is 5.0 pC/N, along (x, y, z) = (0.27, 0.85, 0.45). The largest voltage coefficient g of a plate with electrodes on its faces, which is d over the free crystal's permittivity, both along its normal, is 36.5 mV m/N, along (x, y, z) = (0.25, 0.87, 0.43). The largest shear coefficient of any cut is 9.6 pC/N in size, with the field along (x, y, z) = (0.60, 0.51, 0.62), and the shear in a plane that contains the field. The hydrostatic coefficient, which is the polarisation that an equal pressure on all sides gives, is 2.4 pC/N in size."]}, "run_times": {"this_property": ["r²SCAN DFPT Γ-point phonons, permittivity and Born charges with their ground state (35 atoms, 32 k-points, further k-points of its own for the field's response): 4.5 min on 16 vCPUs (AMD EPYC).", "r²SCAN single point with Berry-phase polarisation, 9 runs (35 atoms, 4×4×4 k-mesh): 14 to 85 s each on 16 vCPUs, summing to 7.7 min.", "Together these used 3.3 vCPU-hours."]}}